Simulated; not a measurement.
{"formula": "Ca2Pd3Au4", "space_group": "Fmmm", "property": "orbital make-up of the electronic states", "method": {"name": "r²SCAN, with Löwdin's projections of the states", "program": "our DFT code", "known_error": "In our tests on 61 crystals, our DFT code and VASP agreed within 0.05 eV on a centre and 1 point on a share nine times in ten, but another choice of orbitals often changes a share by 10 to 60% of itself, and typically moves a centre by 0.1 eV, or by 0.3 for an early metal's d and 0.7 for a metal's p."}, "notes": ["Our DFT code projects the states on free atoms' orbitals, made orthogonal by Löwdin's method, and our own script averages over energy, so counts and shares are approximate.", "A shell's centre is the mean energy of the middle 80% of its filled states, over all its element's atoms, and its marks are the means around their 10% and 90% points. Its count includes its share of the bonds, so a formally empty shell has one too.", "Energies are from the Fermi level, and states are counted down to −12 eV. A shell may have gaps between its marks, so its centre is a mean and needn't be a level. Weight in a distant band can pull a mark far out, and the centre too.", "Densities of states are of both spins, and are converged to about 5%, except beside narrow peaks and in dips. Those at the Fermi level are averaged over about 0.1 eV, so beside a steep edge they take in its tail.", "The empty d shell of Ca is projected on for the shares, and not for the counts.", "The d shell of Ca is wide enough to take in part of the neighbours' states, so its weight at the Fermi level can be too high.", "These states are calculated without spin–orbit coupling, which would split Au 5d."], "caution": "Some of these results are doubtful; see the notes after them.", "structure": {"cell": {"a": 5.344, "b": 9.274, "c": 13.734}, "sites": [["Ca", "8i", 0, 0, 0.37], ["Pd", "4a", 0, 0, 0], ["Pd", "8e", 0.25, 0.25, 0], ["Au", "16m", 0, 0.1605, 0.1707]], "relaxed_in": "r²SCAN", "starting_structure": "a calculated one from the Alexandria database"}, "values": {"filled_shells": {"Pd 4d": {"electrons_per_atom": 9.5, "centre_eV": -2.59, "lower_mark_eV": -4.8, "upper_mark_eV": -1.0}, "Au 5d": {"electrons_per_atom": 9.8, "centre_eV": -4.26, "lower_mark_eV": -5.6, "upper_mark_eV": -2.5}}, "states_at_the_fermi_level_per_eV_per_atom": 0.29, "mean_states_per_eV_per_atom_in_ranges_from_the_fermi_level": {"−1.5 to 0 eV": 0.71, "−0.3 to 0 eV": 0.31, "0 to 0.3 eV": 0.28, "0 to 1.5 eV": 0.31}, "shares_at_the_fermi_level_percent": {"Pd 4d": 38, "Ca 3d": 13, "Au 5d": 8, "the rest": 41}, "states_at_the_fermi_level_per_eV_per_atom_of_its_element": {"Ca 3d": 0.16, "Pd 4d": 0.33, "Au 5d": 0.054}}, "ground_state": {"method": "r²SCAN", "program": "our DFT code", "energy_above_hull_meV_per_atom": 0, "magnetic_order": "none"}, "notes_on_the_results": {"notes": ["Within 1.5 eV of the Fermi level the density of states, per eV and atom and averaged over about 0.1 eV, is highest (1.46) at −1.00 eV. Within 1.5 eV of the Fermi level it is lowest (0.28) at +0.20 eV.", "The rest of the states lies in shells that aren't named, such as most elements' outer s, or in no orbital, as between the atoms. At the Fermi level it is so large that the named shells are a poor description. Most metals' empty p shells aren't projected on, so their neighbours' counts and shares take in part of that weight."]}, "run_times": {"this_property": ["Our DFT code, r²SCAN single point with density of states, 2 runs (9 atoms, 8×8×8 k-mesh, 15×15×15 k-mesh for the density of states): 35 to 38 s each on 16 vCPUs (AMD EPYC).", "Of these, the runs added for the analysis of the shells (methods run: r²SCAN) used 10 vCPU-minutes.", "Of these, the runs added for the analysis of the Fermi level (methods run: r²SCAN) used 9.3 vCPU-minutes.", "A calculation may also rest on runs that weren't added for it."]}}